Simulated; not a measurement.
{"formula": "La2ZnO2", "space_group": "I4/mmm", "property": "relaxed structure and formation energy", "method": {"name": "r²SCAN", "program": "dft", "known_error": "On oxides and halides in our tests, it missed measured formation enthalpies by 0.07 eV per atom and volumes by 1% on average. Its competing phases and elements may have used any of our builds. Put on one zero, their energies agreed within 0.13 meV per atom in nine of ten, but about one magnetic run in fifty ended in another state."}, "notes": ["A learned potential took the relaxation's first steps, and DFT finished it. No distortion of lower symmetry was looked for, except any that an order of spins or orbitals brings, so the crystal may be unstable against one.", "The hull is built from a list of measured and predicted phases of these elements, in the same method. Most of those were relaxed by a learned potential and then loosely by DFT, which in a few left the potential's cell as it was.", "The states at the Fermi level are averaged over about 0.1 eV.", "The formation energy is relative to double hcp La, hcp Zn and O₂ molecules.", "Our list of phases has no other structure of this formula, so none was compared."], "values": {"formation_energy_eV_per_atom": -2.487, "energy_above_hull_meV_per_atom": 92, "cohesive_energy_eV_per_atom": 5.49, "band_gap_eV": 0.0, "states_at_fermi_level_per_eV_per_atom": 0.5, "unenhanced_sommerfeld_coefficient_mJ_per_K2_per_mol_of_atoms": 1.18, "density_g_per_cm3": 5.69, "volume_Å3_per_atom": 21.91, "magnetic_order": "none", "dimensions_of_bonding": 3, "is_polar": false, "nearest_neighbours_Å": {"La–O": 2.39, "La–Zn": 3.55}, "neighbours": {"La": "4 O at 2.39 Å, 4 Zn at 3.55 Å and 5 La (4 at 3.77 and 1 at 3.99 Å)", "Zn": "8 La at 3.55 Å", "O": "4 La at 2.39 Å"}, "lowest_mixture_of_other_formulas": [{"formula": "La2O3", "space_group": "P-3m1", "share_of_atoms": 0.667, "formation_energy_eV_per_atom": -3.683, "structure_is_from": "the Materials Project"}, {"formula": "LaZn2", "space_group": "Imma", "share_of_atoms": 0.2, "formation_energy_eV_per_atom": -0.4, "structure_is_from": "the Materials Project"}, {"formula": "LaZn", "space_group": "Pm-3m", "share_of_atoms": 0.133, "formation_energy_eV_per_atom": -0.329, "structure_is_from": "the Materials Project"}], "energy_above_that_mixture_meV_per_atom": 92}, "structure": {"cell": {"a": 4.151, "c": 12.72}, "sites": [["La", "4e", 0, 0, 0.3431], ["Zn", "2a", 0, 0, 0], ["O", "4d", 0, 0.5, 0.25]], "relaxed_in": "r²SCAN", "before_relaxation": {"source": "a calculated one from the Alexandria database", "space_group": "I4/mmm", "cell": {"a": 4.158, "c": 12.892}, "sites": [["La", "4e", 0, 0, 0.3415], ["Zn", "2a", 0, 0, 0], ["O", "4d", 0, 0.5, 0.25]]}}, "notes_on_the_results": {"notes": ["Through its 4 O, La shares edges with 4 La, and corners with 4 La (La–O–La 121°). That count leaves out Zn.", "No lower state came from starting with parallel or opposed spins. The first, coarse run had moments, which died in the relaxation."]}, "run_times": {"relaxation_and_ground_state": ["The learned potential PET-MAD, first guess at the structure, which DFT may not use (5 atoms): 13 s on 4 vCPUs (AMD EPYC).", "r²SCAN single point, 8 runs: from 8 s (5 atoms, 288 k-points, light settings) to 23 s (10 atoms, 144 k-points, spin-polarised, light settings) on 4 vCPUs (AMD EPYC), summing to 1.7 min.", "r²SCAN single point (10 atoms, 144 k-points, spin-polarised, light settings): 8 s on 16 vCPUs (AMD EPYC).", "r²SCAN relaxation, 2 runs (5 atoms, 400 k-points, spin-polarised, 6 steps): 11 to 12 s each on 16 vCPUs (AMD EPYC).", "r²SCAN single point with band energies (5 atoms, 400 k-points, bands at 184 k-points): 14 s on 4 vCPUs (AMD EPYC).", "Together these used 17 vCPU-minutes."]}}